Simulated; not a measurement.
{"formula": "ScNi2Ge", "space_group": "P6_3/mmc", "property": "optical response and colour of a metal", "method": {"name": "r²SCAN", "program": "dft", "known_error": "In our tests on 21 metals, its reflectance near 633 nm missed the measured one by 4 percentage points in the median, but by 19 to 28 in copper, TiN and AuAl₂, and in an earlier test by 38 in VN."}, "notes": ["The spectrum is that of independent particles, without local fields or spin–orbit coupling. The free electrons' damping isn't calculated, but taken as 0.1 eV. The transitions between bands are smeared by 0.1 eV, and their lifetimes, which would smooth peaks and dips, are left out.", "A reflectance is a flat surface's at normal incidence, and the colour is that of its mirror reflection in daylight. They and ε are means over polarisations. The film is free-standing and has that mean ε, and the sunlight is AM1.5G. The sphere is far smaller than the wavelength, and a value for a range is a mean over photon energy. The dip is the lowest clear local minimum from 390 to 750 nm, and its place is only rough.", "The lowest plasmon is taken as the first energy at which ε₁ rises through zero with an ε₂ under 2, or under 5 if that zero is sharp. The strongest peak of energy loss can lie far higher. Over 8 eV ε₁ often grazes zero, so the plasmon can be many eV wide, and another zero could have counted. Its energy hasn't been tested against measurement."], "structure": {"cell": {"a": 3.995, "c": 8.17}, "sites": [["Sc", "2c", "1/3", "2/3", 0.25], ["Ni", "4f", "1/3", "2/3", 0.5806], ["Ge", "2a", 0, 0, 0]], "relaxed_in": "r²SCAN", "starting_structure": "a calculated one from the Alexandria database"}, "values": {"unscreened_plasma_energy_of_free_electrons_eV": 4.62, "least_unscreened_plasma_energy_over_polarisations_eV": 2.82, "polarisation_of_plasmon_and_onset": "across c", "lowest_plasmon_eV": 15.58, "interband_onset_eV": null, "reflectance_percent": {"450 nm": 39, "550 nm": 41, "633 nm": 45, "650 nm": 47}, "permittivity_at_633_nm": {"ε1": -0.49, "ε2": 11}, "dip_in_reflectance": {"wavelength_nm": 390, "reflectance_percent": 39}, "interband_ε2": {"0.5 eV": 29, "0.75 eV": 27, "1 eV": 33, "1.25 eV": 24, "1.5 eV": 19, "2 eV": 11, "3 eV": 11, "5 eV": 9.5}, "plasmonic_quality_−ε1/ε2_at_633_nm": 0.04, "colour_CIELAB": {"L*": 71, "a*": 0, "b*": 2, "C*": 2}, "sunlight_absorbed_by_an_opaque_piece_percent": 45, "daylight_through_a_10_nm_film_percent": 36, "width_of_hyperbolic_range_eV": 0.15, "absorption_of_a_small_sphere_in_water_um2_per_um3": {"400 to 700 nm": 18, "700 to 1350 nm": 6.6}, "mean_interband_ε2_from_800_to_2500_nm": 27}, "ground_state": {"method": "r²SCAN", "program": "dft", "energy_above_hull_meV_per_atom": 27, "magnetic_order": "none"}, "notes_on_the_results": {"notes": ["The free electrons' plasma energy is 4.62 eV (5.3 across c and 2.8 along c). The plasmon is given for light polarised across c, where the crystal conducts best. That polarisation's ε₁ first rises through zero at 2.02 eV, but with an ε₂ of 11 that is too damped to count as a plasmon. The lowest zero that is sharp, or has little loss, is the plasmon at 15.58 eV.", "Up to 8 eV, the mean ε₂ of the transitions between bands has local peaks of 34 at 1.0 eV, 14 at 3.8 eV and 7.0 at 7.1 eV. For light polarised across c, the ε₂ of the transitions between bands is already over 1 at 0.3 eV, the lowest energy that is looked at, so no onset is given. A clear window, in which it stays under 1 just above the plasmon, is looked for only where the plasmon lies under 5 eV.", "At 633 nm, by axis, ε is −1.0 + 11i across c and 0.59 + 12i along c.", "The absorption of a small sphere of it in water has no strong, clear peak between 0.5 and 5 eV, but rises to 50 μm² per μm³ by 5 eV. The sphere's plasmon needs ε₁ near −3.5 and a small ε₂.", "From 0.59 eV to 0.74 eV the crystal is hyperbolic: ε₁ is negative for one polarisation and positive for another, and in both larger in size than ε₂. The loss matters least at 0.62 eV, where ε is −59 + 44i across c and 18 + 13i along c. Its lower end is set by the positive ε₁, and just beyond it ε is 12 + 12i along c. Its upper end is set by the negative ε₁, and just beyond it ε is −35 + 36i across c."]}, "run_times": {"this_property": ["r²SCAN single point with independent-particle optics (8 atoms, 726 k-points, 128 bands, k·p interpolation between the k-points): 81 s on 4 vCPUs (AMD EPYC)."]}}